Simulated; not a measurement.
{"formula": "Cs2RbMgH5", "space_group": "Immm", "property": "spin–orbit splittings at the band edges", "method": {"name": "r²SCAN with spin–orbit coupling", "program": "dft", "known_error": "In our tests on 11 semiconductors with no atom heavier than tellurium, r²SCAN's split-off energies were typically 5% under the measured ones (in Carrier and Wei, arXiv:cond-mat/0403409), while its gaps are usually too narrow, and its spin splittings have had only one test against measurement (Sakano et al., arXiv:1205.3005)."}, "notes": ["The bands, and so the gap, were made self-consistent with spin–orbit coupling, with no atom moved.", "The crystal has an inversion, which with time reversal keeps every level twofold, so no band's spins are split.", "Coordinates of k are in the reciprocal axes of the conventional cell.", "The remaining notes are on the crystal's structure and ground state.", "The gap in r²SCAN is typically 20 to 30% too narrow, by our tests."], "values": {"r²SCAN_gap_without_the_coupling_eV": 2.52, "r²SCAN_gap_with_the_coupling_eV": 2.52, "valence_top_at": "Γ", "conduction_bottom_at": "zone-boundary point k = (0, 0, 1)", "valence_spin_splitting_meV": 0, "valence_spin_splitting_coefficient_α_eV_Å": 0, "conduction_spin_splitting_meV": 0, "conduction_spin_splitting_coefficient_α_eV_Å": 0}, "structure": {"cell": {"a": 4.16, "b": 6.463, "c": 14.085}, "sites": [["Cs", "4i", 0, 0, 0.2884], ["Rb", "2b", 0, 0.5, 0.5], ["Mg", "2d", 0.5, 0, 0.5], ["H", "2c", 0.5, 0.5, 0], ["H", "8l", 0, 0.281, 0.1034]], "relaxed_in": "r²SCAN", "starting_structure": "a calculated one from the Alexandria database"}, "ground_state": {"method": "r²SCAN", "program": "dft", "energy_above_hull_meV_per_atom": 34, "magnetic_order": "none"}, "notes_on_the_results": {"notes": ["Without the coupling, neither edge is a threefold level that lies clear of the other bands, so no split-off energy is given."]}, "run_times": {"this_property": ["r²SCAN+SOC single point with band energies (9 atoms, 48 k-points, with a search for the band edges over many further k-points): 14 s on 16 vCPUs (Intel Xeon)."]}}